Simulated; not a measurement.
{"material": "amorphous In₀.₇B₀.₃O₁.₀₉N₀.₂₇ on 4H-SiC", "family": "amorphous insulators on GaN and silicon carbide", "design": {"channel": "4H-SiC", "host": "In", "guest": "B", "share": 0.3, "nitrogen": 0.2}, "what": "one periodic stack of amorphous In₀.₇B₀.₃O₁.₀₉N₀.₂₇ and 4H-SiC(0001), with two interfaces", "formula": "In35B15C120H24N16O63Si120", "method": "Quenched from the melt with the learned potential PET-MAD, and partly relaxed in r²SCAN with the channel's inner planes held. The barriers use this stack's line-up, HSE06 edges for the channel, and dielectric-dependent PBE0 edges for the vibrating glass. The channel is two mirrored halves, whose backs are capped with hydrogen and face each other across a gap.", "check_against_measurements": {"summary": "Barriers for holes were compared with 18 photoemission values from three groups, mostly of simple oxides on GaN. A change of insulator within one group's values was 0.63 eV off, against 1.03 eV for predicting no change, but among the metal oxides alone it was hardly better than predicting no change. Barriers for electrons failed the same check (1.6 eV off, no better than no change), and oxynitrides, the interface's own dipole and the other properties are unchecked.", "properties": {"barrier for holes": {"bar": "missed, with an error in a change of 0.63 eV, where 0.5 was allowed and predicting no change gives 1.03", "least_change_taken_as_resolved": "0.65 eV"}}, "failed": {"barrier for electrons": "an error in a change of 1.63 eV, against a bar of 0.50 and 1.60 for predicting no change"}}, "caveats": ["By our own rule, a cell is partly crystallised if its cations' strongest Bragg peak is over half a perfect crystal's. Glassy ones have 0.15 to 0.4 of it, and some lie between.", "The hybrid's gaps of these glasses can miss those of real films by about 2 eV either way. Silica's is 9.9 eV against a measured 8.9 (Afanas'ev and Stesmans, 2000), and MgO's barriers on GaN are 2.3 eV for holes and 0.1 for electrons, against a measured 1.2 and 2.8 (Supardan and colleagues, 2019)."], "caution": "Some of these results are doubtful; see the notes after them.", "quench_ps": 13.8, "partly_crystallised": false, "strongest_bragg_peak_of_the_cations": 0.224, "barriers_ev": {"electrons": -1.919, "holes": 1.677}, "r2scan_gap_at_one_k_point_ev": 0.021, "largest_force_left_ev_angstrom": 0.119, "structure_from_learned_potential": {"lattice_angstrom": [[9.228, 5.328, 0.0], [-9.228, 5.328, 0.0], [0.0, 0.0, 45.991]], "sites_fractional": [["Si", 0.9985, 0.4977, 0.5965], ["Si", 0.1599, 0.8323, 0.5964], ["Si", 0.0053, 0.0082, 0.5948], ["Si", 0.1656, 0.3345, 0.5949], ["Si", 0.3305, 0.6695, 0.5977], ["Si", 0.3363, 0.1746, 0.5944], ["Si", 0.4938, 0.5087, 0.5963], ["Si", 0.6678, 0.8391, 0.5972], ["Si", 0.4978, 0.0053, 0.5957], ["Si", 0.6624, 0.337, 0.5955], ["Si", 0.8301, 0.6715, 0.5985], ["Si", 0.8272, 0.1694, 0.5939], ["C", 0.1642, 0.6672, 0.5827], ["C", 0.3296, 0.001, 0.5824], ["C", 0.1692, 0.1717, 0.5806], ["C", 0.3283, 0.5039, 0.5816], ["C", 0.4995, 0.8373, 0.5831], ["C", 0.5003, 0.3427, 0.5813], ["C", 0.6662, 0.6718, 0.5828], ["C", 0.8338, 0.0038, 0.582], ["C", 0.6614, 0.1696, 0.5808], ["C", 0.8339, 0.5046, 0.5834], ["C", 0.9966, 0.8355, 0.5824], ["C", 0.9981, 0.3339, 0.5815], ["Si", 0.1663, 0.6664, 0.5418], ["Si", 0.3325, 0.9997, 0.5414], ["Si", 0.1672, 0.1676, 0.5406], ["Si", 0.3326, 0.5009, 0.5413], ["Si", 0.4999, 0.8336, 0.5419], ["Si", 0.5003, 0.3355, 0.5411], ["Si", 0.6669, 0.6676, 0.5419], ["Si", 0.8331, 1.0, 0.5413], ["Si", 0.6653, 0.1669, 0.5407], ["Si", 0.8336, 0.5014, 0.542], ["Si", 0.9989, 0.833, 0.5416], ["Si", 0.9999, 0.3338, 0.541], ["C", 0.1667, 0.5, 0.5275], ["C", 0.3333, 0.8333, 0.5275], ["C", 0.1667, 1.0, 0.5275], ["C", 0.3333, 0.3333, 0.5275], ["C", 0.5, 0.6667, 0.5275], ["C", 0.5, 0.1667, 0.5275], ["C", 0.6667, 0.5, 0.5275], ["C", 0.8333, 0.8333, 0.5275], ["C", 0.6667, 1.0, 0.5275], ["C", 0.8333, 0.3333, 0.5275], ["C", 0.0, 0.6667, 0.5275], ["C", 0.0, 0.1667, 0.5275], ["Si", 0.1667, 0.5, 0.4864], ["Si", 0.3333, 0.8333, 0.4864], ["Si", 0.1667, 1.0, 0.4864], ["Si", 0.3333, 0.3333, 0.4864], ["Si", 0.5, 0.6667, 0.4864], ["Si", 0.5, 0.1667, 0.4864], ["Si", 0.6667, 0.5, 0.4864], ["Si", 0.8333, 0.8333, 0.4864], ["Si", 0.6667, 1.0, 0.4864], ["Si", 0.8333, 0.3333, 0.4864], ["Si", 0.0, 0.6667, 0.4864], ["Si", 0.0, 0.1667, 0.4864], ["C", 0.1667, 0.6667, 0.4727], ["C", 0.3333, 0.0, 0.4727], ["C", 0.1667, 0.1667, 0.4727], ["C", 0.3333, 0.5, 0.4727], ["C", 0.5, 0.8333, 0.4727], ["C", 0.5, 0.3333, 0.4727], ["C", 0.6667, 0.6667, 0.4727], ["C", 0.8333, 0.0, 0.4727], ["C", 0.6667, 0.1667, 0.4727], ["C", 0.8333, 0.5, 0.4727], ["C", 0.0, 0.8333, 0.4727], ["C", 0.0, 0.3333, 0.4727], ["Si", 0.1667, 0.6667, 0.4316], ["Si", 0.3333, 0.0, 0.4316], ["Si", 0.1667, 0.1667, 0.4316], ["Si", 0.3333, 0.5, 0.4316], ["Si", 0.5, 0.8333, 0.4316], ["Si", 0.5, 0.3333, 0.4316], ["Si", 0.6667, 0.6667, 0.4316], ["Si", 0.8333, 0.0, 0.4316], ["Si", 0.6667, 0.1667, 0.4316], ["Si", 0.8333, 0.5, 0.4316], ["Si", 0.0, 0.8333, 0.4316], ["Si", 0.0, 0.3333, 0.4316], ["C", 1.0, 0.5, 0.4181], ["C", 0.1667, 0.8333, 0.4181], ["C", 0.0, 0.0, 0.4181], ["C", 0.1667, 0.3333, 0.4181], ["C", 0.3333, 0.6667, 0.4181], ["C", 0.3333, 0.1667, 0.4181], ["C", 0.5, 0.5, 0.4181], ["C", 0.6667, 0.8333, 0.4181], ["C", 0.5, 1.0, 0.4181], ["C", 0.6667, 0.3333, 0.4181], ["C", 0.8333, 0.6667, 0.4181], ["C", 0.8333, 0.1667, 0.4181], ["Si", 1.0, 0.5, 0.3769], ["Si", 0.1667, 0.8333, 0.3769], ["Si", 0.0, 0.0, 0.3769], ["Si", 0.1667, 0.3333, 0.3769], ["Si", 0.3333, 0.6667, 0.3769], ["Si", 0.3333, 0.1667, 0.3769], ["Si", 0.5, 0.5, 0.3769], ["Si", 0.6667, 0.8333, 0.3769], ["Si", 0.5, 1.0, 0.3769], ["Si", 0.6667, 0.3333, 0.3769], ["Si", 0.8333, 0.6667, 0.3769], ["Si", 0.8333, 0.1667, 0.3769], ["C", 0.1667, 0.6667, 0.3632], ["C", 0.3333, 0.0, 0.3632], ["C", 0.1667, 0.1667, 0.3632], ["C", 0.3333, 0.5, 0.3632], ["C", 0.5, 0.8333, 0.3632], ["C", 0.5, 0.3333, 0.3632], ["C", 0.6667, 0.6667, 0.3632], ["C", 0.8333, 0.0, 0.3632], ["C", 0.6667, 0.1667, 0.3632], ["C", 0.8333, 0.5, 0.3632], ["C", 0.0, 0.8333, 0.3632], ["C", 0.0, 0.3333, 0.3632], ["H", 0.1667, 0.6667, 0.3399], ["H", 0.3333, 0.0, 0.3399], ["H", 0.1667, 0.1667, 0.3399], ["H", 0.3333, 0.5, 0.3399], ["H", 0.5, 0.8333, 0.3399], ["H", 0.5, 0.3333, 0.3399], ["H", 0.6667, 0.6667, 0.3399], ["H", 0.8333, 0.0, 0.3399], ["H", 0.6667, 0.1667, 0.3399], ["H", 0.8333, 0.5, 0.3399], ["H", 0.0, 0.8333, 0.3399], ["H", 0.0, 0.3333, 0.3399], ["Si", 0.0066, 0.5072, 0.9996], ["Si", 0.1703, 0.8319, 0.0001], ["Si", 0.0011, 0.0009, 0.0], ["Si", 0.1717, 0.3355, 0.9996], ["Si", 0.3309, 0.6689, 0.0001], ["Si", 0.3347, 0.1642, 0.0001], ["Si", 0.5004, 0.4968, 0.9985], ["Si", 0.6667, 0.8316, 0.9972], ["Si", 0.5057, 0.0029, 0.0005], ["Si", 0.6678, 0.333, 0.999], ["Si", 0.8354, 0.6684, 0.9999], ["Si", 0.8363, 0.1693, 0.9999], ["C", 0.1672, 0.6684, 0.0153], ["C", 0.3346, 0.9989, 0.014], ["C", 0.1681, 0.1674, 0.0136], ["C", 0.3358, 0.5014, 0.0133], ["C", 0.5032, 0.8327, 0.0135], ["C", 0.5004, 0.3318, 0.0134], ["C", 0.6676, 0.6666, 0.0127], ["C", 0.833, 0.9991, 0.0128], ["C", 0.6722, 0.1704, 0.0145], ["C", 0.8362, 0.5017, 0.0131], ["C", 0.0031, 0.8349, 0.0133], ["C", 0.0043, 0.337, 0.0128], ["Si", 0.1667, 0.667, 0.0552], ["Si", 0.3334, 0.9996, 0.0546], ["Si", 0.167, 0.167, 0.0545], ["Si", 0.334, 0.5003, 0.0542], ["Si", 0.5011, 0.833, 0.0542], ["Si", 0.5001, 0.3332, 0.0542], ["Si", 0.6664, 0.6668, 0.0539], ["Si", 0.8323, 0.9992, 0.0541], ["Si", 0.6678, 0.1675, 0.0547], ["Si", 0.8338, 0.5002, 0.0542], ["Si", 0.0006, 0.8335, 0.0544], ["Si", 0.0008, 0.3343, 0.0542], ["C", 0.1667, 0.5, 0.0683], ["C", 0.3333, 0.8333, 0.0683], ["C", 0.1667, 1.0, 0.0683], ["C", 0.3333, 0.3333, 0.0683], ["C", 0.5, 0.6667, 0.0683], ["C", 0.5, 0.1667, 0.0683], ["C", 0.6667, 0.5, 0.0683], ["C", 0.8333, 0.8333, 0.0683], ["C", 0.6667, 1.0, 0.0683], ["C", 0.8333, 0.3333, 0.0683], ["C", 0.0, 0.6667, 0.0683], ["C", 0.0, 0.1667, 0.0683], ["Si", 0.1667, 0.5, 0.1095], ["Si", 0.3333, 0.8333, 0.1095], ["Si", 0.1667, 1.0, 0.1095], ["Si", 0.3333, 0.3333, 0.1095], ["Si", 0.5, 0.6667, 0.1095], ["Si", 0.5, 0.1667, 0.1095], ["Si", 0.6667, 0.5, 0.1095], ["Si", 0.8333, 0.8333, 0.1095], ["Si", 0.6667, 1.0, 0.1095], ["Si", 0.8333, 0.3333, 0.1095], ["Si", 0.0, 0.6667, 0.1095], ["Si", 0.0, 0.1667, 0.1095], ["C", 0.1667, 0.6667, 0.1232], ["C", 0.3333, 0.0, 0.1232], ["C", 0.1667, 0.1667, 0.1232], ["C", 0.3333, 0.5, 0.1232], ["C", 0.5, 0.8333, 0.1232], ["C", 0.5, 0.3333, 0.1232], ["C", 0.6667, 0.6667, 0.1232], ["C", 0.8333, 0.0, 0.1232], ["C", 0.6667, 0.1667, 0.1232], ["C", 0.8333, 0.5, 0.1232], ["C", 0.0, 0.8333, 0.1232], ["C", 0.0, 0.3333, 0.1232], ["Si", 0.1667, 0.6667, 0.1643], ["Si", 0.3333, 0.0, 0.1643], ["Si", 0.1667, 0.1667, 0.1643], ["Si", 0.3333, 0.5, 0.1643], ["Si", 0.5, 0.8333, 0.1643], ["Si", 0.5, 0.3333, 0.1643], ["Si", 0.6667, 0.6667, 0.1643], ["Si", 0.8333, 0.0, 0.1643], ["Si", 0.6667, 0.1667, 0.1643], ["Si", 0.8333, 0.5, 0.1643], ["Si", 0.0, 0.8333, 0.1643], ["Si", 0.0, 0.3333, 0.1643], ["C", 1.0, 0.5, 0.1778], ["C", 0.1667, 0.8333, 0.1778], ["C", 0.0, 0.0, 0.1778], ["C", 0.1667, 0.3333, 0.1778], ["C", 0.3333, 0.6667, 0.1778], ["C", 0.3333, 0.1667, 0.1778], ["C", 0.5, 0.5, 0.1778], ["C", 0.6667, 0.8333, 0.1778], ["C", 0.5, 1.0, 0.1778], ["C", 0.6667, 0.3333, 0.1778], ["C", 0.8333, 0.6667, 0.1778], ["C", 0.8333, 0.1667, 0.1778], ["Si", 1.0, 0.5, 0.219], ["Si", 0.1667, 0.8333, 0.219], ["Si", 0.0, 0.0, 0.219], ["Si", 0.1667, 0.3333, 0.219], ["Si", 0.3333, 0.6667, 0.219], ["Si", 0.3333, 0.1667, 0.219], ["Si", 0.5, 0.5, 0.219], ["Si", 0.6667, 0.8333, 0.219], ["Si", 0.5, 1.0, 0.219], ["Si", 0.6667, 0.3333, 0.219], ["Si", 0.8333, 0.6667, 0.219], ["Si", 0.8333, 0.1667, 0.219], ["C", 0.1667, 0.6667, 0.2327], ["C", 0.3333, 0.0, 0.2327], ["C", 0.1667, 0.1667, 0.2327], ["C", 0.3333, 0.5, 0.2327], ["C", 0.5, 0.8333, 0.2327], ["C", 0.5, 0.3333, 0.2327], ["C", 0.6667, 0.6667, 0.2327], ["C", 0.8333, 0.0, 0.2327], ["C", 0.6667, 0.1667, 0.2327], ["C", 0.8333, 0.5, 0.2327], ["C", 0.0, 0.8333, 0.2327], ["C", 0.0, 0.3333, 0.2327], ["H", 0.1667, 0.6667, 0.256], ["H", 0.3333, 0.0, 0.256], ["H", 0.1667, 0.1667, 0.256], ["H", 0.3333, 0.5, 0.256], ["H", 0.5, 0.8333, 0.256], ["H", 0.5, 0.3333, 0.256], ["H", 0.6667, 0.6667, 0.256], ["H", 0.8333, 0.0, 0.256], ["H", 0.6667, 0.1667, 0.256], ["H", 0.8333, 0.5, 0.256], ["H", 0.0, 0.8333, 0.256], ["H", 0.0, 0.3333, 0.256], ["B", 0.1792, 0.6726, 0.9522], ["B", 0.4962, 0.7978, 0.8182], ["N", 0.7723, 0.0273, 0.8022], ["O", 0.0479, 0.6932, 0.817], ["O", 0.8362, 0.3341, 0.9143], ["N", 0.3357, 0.672, 0.635], ["O", 0.8323, 0.6388, 0.905], ["O", 0.5979, 0.6919, 0.7324], ["O", 0.2269, 0.2274, 0.8092], ["O", 0.7479, 0.7296, 0.6909], ["In", 0.7807, 0.3269, 0.8717], ["In", 0.0105, 0.3481, 0.9395], ["O", 0.2806, 0.7193, 0.8719], ["In", 0.15, 0.27, 0.849], ["In", 0.4298, 0.0126, 0.7339], ["O", 0.0814, 0.0134, 0.6893], ["In", 0.4659, 0.6431, 0.9422], ["N", 0.3073, 0.6689, 0.9638], ["N", 0.4723, 0.9297, 0.6899], ["O", 0.0006, 0.9986, 0.9643], ["O", 0.7063, 0.4164, 0.6817], ["B", 0.2606, 0.67, 0.8998], ["O", 0.6062, 0.6277, 0.896], ["O", 0.8102, 0.3945, 0.8121], ["O", 0.841, 0.7407, 0.8453], ["O", 0.1949, 0.5693, 0.7795], ["O", 0.2655, 0.0565, 0.7261], ["In", 0.4776, 0.7667, 0.7104], ["O", 0.9794, 0.7356, 0.7391], ["O", 0.3514, 0.1926, 0.629], ["N", 0.9992, 0.5738, 0.7005], ["In", 0.6489, 0.1621, 0.8066], ["O", 0.8269, 0.8949, 0.7312], ["O", 0.8537, 0.2192, 0.7385], ["In", 0.0021, 0.7029, 0.8661], ["O", 0.3186, 0.58, 0.9062], ["O", 0.6704, 0.3421, 0.9643], ["B", 0.159, 0.9725, 0.8959], ["O", 0.429, 0.6044, 0.6786], ["N", 0.824, 0.6797, 0.6363], ["O", 0.0518, 0.2211, 0.9093], ["O", 0.1423, 0.8141, 0.6314], ["In", 0.4256, 0.5909, 0.8667], ["O", 0.5115, 0.1545, 0.7737], ["O", 0.1585, 0.3226, 0.6303], ["O", 0.1761, 0.8996, 0.8738], ["O", 0.6831, 0.8569, 0.6327], ["In", 0.83, 0.499, 0.9402], ["N", 0.6662, 0.8277, 0.9584], ["O", 0.0312, 0.9433, 0.9082], ["B", 0.73, 0.7709, 0.7177], ["O", 0.9829, 0.4992, 0.862], ["O", 0.4274, 0.8801, 0.8157], ["O", 0.17, 0.3254, 0.9635], ["In", 0.6573, 0.0083, 0.6595], ["O", 0.4183, 0.3401, 0.6827], ["In", 0.1685, 0.1553, 0.9382], ["In", 0.817, 0.4063, 0.7209], ["N", 0.5941, 0.1652, 0.8507], ["In", 0.784, 0.5824, 0.8126], ["B", 0.8531, 0.6568, 0.7557], ["B", 0.8965, 0.1538, 0.8017], ["O", 0.4937, 0.4905, 0.9634], ["O", 0.3218, 0.1481, 0.9647], ["B", 0.2455, 0.1088, 0.8104], ["O", 0.9959, 0.4762, 0.6323], ["O", 0.6381, 0.187, 0.7194], ["O", 0.0055, 0.2789, 0.8037], ["In", 0.6149, 0.5392, 0.6638], ["In", 0.4534, 0.9388, 0.8645], ["N", 0.9471, 0.1122, 0.8624], ["In", 0.9867, 0.2928, 0.6571], ["In", 0.0456, 0.4935, 0.8178], ["O", 0.6676, 0.4559, 0.8733], ["N", 0.4742, 0.5326, 0.632], ["O", 0.8208, 0.7309, 0.7776], ["In", 0.7858, 0.9049, 0.8493], ["O", 0.1827, 0.6968, 0.9202], ["N", 0.7612, 0.5046, 0.7534], ["In", 0.5139, 0.2208, 0.6638], ["B", 0.1987, 0.9875, 0.6985], ["O", 0.1471, 0.8289, 0.6989], ["O", 0.1761, 0.8126, 0.964], ["In", 0.2124, 0.1927, 0.6602], ["B", 0.7097, 0.1272, 0.7345], ["In", 0.4812, 0.2915, 0.8487], ["O", 0.0306, 0.0286, 0.6296], ["N", 0.8598, 0.0795, 0.6783], ["B", 0.6948, 0.573, 0.8909], ["O", 0.3204, 0.0858, 0.8309], ["N", 0.5572, 0.8029, 0.8469], ["B", 0.4071, 0.6019, 0.6476], ["O", 0.8126, 0.9994, 0.9066], ["O", 0.8418, 0.6747, 0.9641], ["In", 0.973, 0.1206, 0.7178], ["O", 0.8481, 0.1751, 0.9642], ["O", 0.2828, 0.0899, 0.908], ["N", 0.3613, 0.3718, 0.7551], ["O", 0.308, 0.0438, 0.6749], ["In", 0.3335, 0.4332, 0.7125], ["O", 0.5076, 0.7231, 0.7944], ["O", 0.1372, 0.3113, 0.6904], ["O", 0.4963, 0.0142, 0.6316], ["In", 0.302, 0.837, 0.6591], ["In", 0.6701, 0.0186, 0.9377], ["In", 0.8832, 0.8922, 0.6599], ["B", 0.9369, 0.1087, 0.8935], ["In", 0.7048, 0.8554, 0.7701], ["O", 0.2881, 0.8022, 0.7567], ["In", 0.8455, 0.833, 0.9351], ["O", 0.8106, 0.1758, 0.6286], ["O", 0.2983, 0.6099, 0.7323], ["In", 0.9178, 0.5796, 0.6595], ["In", 0.233, 0.8501, 0.7978], ["In", 0.5504, 0.3683, 0.7671], ["In", 0.3618, 0.9933, 0.9384], ["B", 0.0388, 0.7104, 0.714], ["O", 0.3536, 0.364, 0.8676], ["O", 0.186, 0.0108, 0.7877], ["N", 0.0294, 0.5344, 0.9613], ["O", 0.626, 0.9859, 0.7447], ["B", 0.2574, 0.6581, 0.7561], ["O", 0.2437, 0.4873, 0.8318], ["O", 0.4978, 0.9644, 0.9076], ["N", 0.5214, 0.0233, 0.9652], ["In", 0.3431, 0.4802, 0.7925], ["O", 0.6573, 0.3397, 0.6303], ["O", 0.5493, 0.4434, 0.811], ["In", 0.1731, 0.1478, 0.7557]]}, "structure_after_r2scan": {"lattice_angstrom": [[9.228, 5.328, 0.0], [-9.228, 5.328, 0.0], [0.0, 0.0, 45.991]], "sites_fractional": [["Si", 0.9998, 0.4944, 0.5964], ["Si", 0.1609, 0.829, 0.5968], ["Si", 0.0058, 0.0055, 0.595], ["Si", 0.1659, 0.3311, 0.5951], ["Si", 0.3326, 0.6663, 0.5976], ["Si", 0.3359, 0.1702, 0.5943], ["Si", 0.4945, 0.5038, 0.5958], ["Si", 0.6694, 0.8363, 0.597], ["Si", 0.4985, 0.0031, 0.5958], ["Si", 0.6634, 0.3354, 0.5953], ["Si", 0.8314, 0.6673, 0.5985], ["Si", 0.8278, 0.1671, 0.5942], ["C", 0.1651, 0.6642, 0.583], ["C", 0.3295, 0.9974, 0.5826], ["C", 0.1693, 0.1686, 0.5808], ["C", 0.3283, 0.5003, 0.5816], ["C", 0.5003, 0.835, 0.5834], ["C", 0.4994, 0.3381, 0.5812], ["C", 0.6665, 0.6683, 0.5829], ["C", 0.8344, 0.0015, 0.5822], ["C", 0.6618, 0.1673, 0.5812], ["C", 0.8346, 0.5015, 0.5834], ["C", 0.9967, 0.8325, 0.5827], ["C", 0.9984, 0.3308, 0.5817], ["Si", 0.1667, 0.6661, 0.5417], ["Si", 0.3327, 0.9993, 0.5414], ["Si", 0.1674, 0.1673, 0.5406], ["Si", 0.3326, 0.5003, 0.5411], ["Si", 0.5003, 0.8337, 0.5419], ["Si", 0.5003, 0.3348, 0.5409], ["Si", 0.6674, 0.6673, 0.5417], ["Si", 0.8336, 0.0001, 0.5413], ["Si", 0.6655, 0.1668, 0.5408], ["Si", 0.8341, 0.5011, 0.5419], ["Si", 0.9992, 0.8327, 0.5416], ["Si", 0.0002, 0.3333, 0.541], ["C", 0.1667, 0.5, 0.5275], ["C", 0.3333, 0.8333, 0.5275], ["C", 0.1667, 1.0, 0.5275], ["C", 0.3333, 0.3333, 0.5275], ["C", 0.5, 0.6667, 0.5275], ["C", 0.5, 0.1667, 0.5275], ["C", 0.6667, 0.5, 0.5275], ["C", 0.8333, 0.8333, 0.5275], ["C", 0.6667, 1.0, 0.5275], ["C", 0.8333, 0.3333, 0.5275], ["C", 0.0, 0.6667, 0.5275], ["C", 0.0, 0.1667, 0.5275], ["Si", 0.1667, 0.5, 0.4864], ["Si", 0.3333, 0.8333, 0.4864], ["Si", 0.1667, 1.0, 0.4864], ["Si", 0.3333, 0.3333, 0.4864], ["Si", 0.5, 0.6667, 0.4864], ["Si", 0.5, 0.1667, 0.4864], ["Si", 0.6667, 0.5, 0.4864], ["Si", 0.8333, 0.8333, 0.4864], ["Si", 0.6667, 1.0, 0.4864], ["Si", 0.8333, 0.3333, 0.4864], ["Si", 0.0, 0.6667, 0.4864], ["Si", 0.0, 0.1667, 0.4864], ["C", 0.1667, 0.6667, 0.4727], ["C", 0.3333, 0.0, 0.4727], ["C", 0.1667, 0.1667, 0.4727], ["C", 0.3333, 0.5, 0.4727], ["C", 0.5, 0.8333, 0.4727], ["C", 0.5, 0.3333, 0.4727], ["C", 0.6667, 0.6667, 0.4727], ["C", 0.8333, 0.0, 0.4727], ["C", 0.6667, 0.1667, 0.4727], ["C", 0.8333, 0.5, 0.4727], ["C", 0.0, 0.8333, 0.4727], ["C", 0.0, 0.3333, 0.4727], ["Si", 0.1667, 0.6667, 0.4316], ["Si", 0.3333, 0.0, 0.4316], ["Si", 0.1667, 0.1667, 0.4316], ["Si", 0.3333, 0.5, 0.4316], ["Si", 0.5, 0.8333, 0.4316], ["Si", 0.5, 0.3333, 0.4316], ["Si", 0.6667, 0.6667, 0.4316], ["Si", 0.8333, 0.0, 0.4316], ["Si", 0.6667, 0.1667, 0.4316], ["Si", 0.8333, 0.5, 0.4316], ["Si", 0.0, 0.8333, 0.4316], ["Si", 0.0, 0.3333, 0.4316], ["C", 1.0, 0.5, 0.4181], ["C", 0.1667, 0.8333, 0.4181], ["C", 0.0, 0.0, 0.4181], ["C", 0.1667, 0.3333, 0.4181], ["C", 0.3333, 0.6667, 0.4181], ["C", 0.3333, 0.1667, 0.4181], ["C", 0.5, 0.5, 0.4181], ["C", 0.6667, 0.8333, 0.4181], ["C", 0.5, 1.0, 0.4181], ["C", 0.6667, 0.3333, 0.4181], ["C", 0.8333, 0.6667, 0.4181], ["C", 0.8333, 0.1667, 0.4181], ["Si", 1.0, 0.5, 0.3769], ["Si", 0.1667, 0.8333, 0.3769], ["Si", 0.0, 0.0, 0.3769], ["Si", 0.1667, 0.3333, 0.3769], ["Si", 0.3333, 0.6667, 0.3769], ["Si", 0.3333, 0.1667, 0.3769], ["Si", 0.5, 0.5, 0.3769], ["Si", 0.6667, 0.8333, 0.3769], ["Si", 0.5, 1.0, 0.3769], ["Si", 0.6667, 0.3333, 0.3769], ["Si", 0.8333, 0.6667, 0.3769], ["Si", 0.8333, 0.1667, 0.3769], ["C", 0.1667, 0.6667, 0.3632], ["C", 0.3333, 0.0, 0.3632], ["C", 0.1667, 0.1667, 0.3632], ["C", 0.3333, 0.5, 0.3632], ["C", 0.5, 0.8333, 0.3632], ["C", 0.5, 0.3333, 0.3632], ["C", 0.6667, 0.6667, 0.3632], ["C", 0.8333, 0.0, 0.3632], ["C", 0.6667, 0.1667, 0.3632], ["C", 0.8333, 0.5, 0.3632], ["C", 0.0, 0.8333, 0.3632], ["C", 0.0, 0.3333, 0.3632], ["H", 0.1667, 0.6667, 0.3399], ["H", 0.3333, 0.0, 0.3399], ["H", 0.1667, 0.1667, 0.3399], ["H", 0.3333, 0.5, 0.3399], ["H", 0.5, 0.8333, 0.3399], ["H", 0.5, 0.3333, 0.3399], ["H", 0.6667, 0.6667, 0.3399], ["H", 0.8333, 0.0, 0.3399], ["H", 0.6667, 0.1667, 0.3399], ["H", 0.8333, 0.5, 0.3399], ["H", 0.0, 0.8333, 0.3399], ["H", 0.0, 0.3333, 0.3399], ["Si", 0.0059, 0.5046, 0.9999], ["Si", 0.168, 0.8304, 0.0011], ["Si", 0.9991, 0.9991, 0.0009], ["Si", 0.17, 0.3324, 0.9997], ["Si", 0.3305, 0.6686, 0.0005], ["Si", 0.3334, 0.1623, 0.0], ["Si", 0.4996, 0.4966, 0.9985], ["Si", 0.6662, 0.8292, 0.9978], ["Si", 0.5012, 0.0001, 0.0017], ["Si", 0.6665, 0.332, 0.9993], ["Si", 0.8349, 0.6663, 0.0008], ["Si", 0.8352, 0.1672, 0.0003], ["C", 0.1666, 0.6666, 0.0154], ["C", 0.3328, 0.9977, 0.0144], ["C", 0.1679, 0.1659, 0.0136], ["C", 0.3344, 0.5, 0.0132], ["C", 0.5025, 0.831, 0.0138], ["C", 0.499, 0.3306, 0.0131], ["C", 0.6664, 0.6643, 0.0131], ["C", 0.8312, 0.9977, 0.0133], ["C", 0.6701, 0.1684, 0.0143], ["C", 0.8354, 0.4991, 0.0134], ["C", 0.0018, 0.8335, 0.0138], ["C", 0.0032, 0.3347, 0.0129], ["Si", 0.1664, 0.6665, 0.0555], ["Si", 0.3329, 0.9996, 0.0551], ["Si", 0.1671, 0.1668, 0.0546], ["Si", 0.3336, 0.5002, 0.0544], ["Si", 0.5009, 0.8328, 0.0547], ["Si", 0.4998, 0.3331, 0.0543], ["Si", 0.6662, 0.6665, 0.0542], ["Si", 0.832, 0.9989, 0.0544], ["Si", 0.6671, 0.1668, 0.055], ["Si", 0.8337, 0.4996, 0.0545], ["Si", 0.0005, 0.8334, 0.0548], ["Si", 0.0006, 0.3337, 0.0544], ["C", 0.1667, 0.5, 0.0683], ["C", 0.3333, 0.8333, 0.0683], ["C", 0.1667, 1.0, 0.0683], ["C", 0.3333, 0.3333, 0.0683], ["C", 0.5, 0.6667, 0.0683], ["C", 0.5, 0.1667, 0.0683], ["C", 0.6667, 0.5, 0.0683], ["C", 0.8333, 0.8333, 0.0683], ["C", 0.6667, 1.0, 0.0683], ["C", 0.8333, 0.3333, 0.0683], ["C", 0.0, 0.6667, 0.0683], ["C", 0.0, 0.1667, 0.0683], ["Si", 0.1667, 0.5, 0.1095], ["Si", 0.3333, 0.8333, 0.1095], ["Si", 0.1667, 1.0, 0.1095], ["Si", 0.3333, 0.3333, 0.1095], ["Si", 0.5, 0.6667, 0.1095], ["Si", 0.5, 0.1667, 0.1095], ["Si", 0.6667, 0.5, 0.1095], ["Si", 0.8333, 0.8333, 0.1095], ["Si", 0.6667, 1.0, 0.1095], ["Si", 0.8333, 0.3333, 0.1095], ["Si", 0.0, 0.6667, 0.1095], ["Si", 0.0, 0.1667, 0.1095], ["C", 0.1667, 0.6667, 0.1232], ["C", 0.3333, 0.0, 0.1232], ["C", 0.1667, 0.1667, 0.1232], ["C", 0.3333, 0.5, 0.1232], ["C", 0.5, 0.8333, 0.1232], ["C", 0.5, 0.3333, 0.1232], ["C", 0.6667, 0.6667, 0.1232], ["C", 0.8333, 0.0, 0.1232], ["C", 0.6667, 0.1667, 0.1232], ["C", 0.8333, 0.5, 0.1232], ["C", 0.0, 0.8333, 0.1232], ["C", 0.0, 0.3333, 0.1232], ["Si", 0.1667, 0.6667, 0.1643], ["Si", 0.3333, 0.0, 0.1643], ["Si", 0.1667, 0.1667, 0.1643], ["Si", 0.3333, 0.5, 0.1643], ["Si", 0.5, 0.8333, 0.1643], ["Si", 0.5, 0.3333, 0.1643], ["Si", 0.6667, 0.6667, 0.1643], ["Si", 0.8333, 0.0, 0.1643], ["Si", 0.6667, 0.1667, 0.1643], ["Si", 0.8333, 0.5, 0.1643], ["Si", 0.0, 0.8333, 0.1643], ["Si", 0.0, 0.3333, 0.1643], ["C", 1.0, 0.5, 0.1778], ["C", 0.1667, 0.8333, 0.1778], ["C", 0.0, 0.0, 0.1778], ["C", 0.1667, 0.3333, 0.1778], ["C", 0.3333, 0.6667, 0.1778], ["C", 0.3333, 0.1667, 0.1778], ["C", 0.5, 0.5, 0.1778], ["C", 0.6667, 0.8333, 0.1778], ["C", 0.5, 1.0, 0.1778], ["C", 0.6667, 0.3333, 0.1778], ["C", 0.8333, 0.6667, 0.1778], ["C", 0.8333, 0.1667, 0.1778], ["Si", 1.0, 0.5, 0.219], ["Si", 0.1667, 0.8333, 0.219], ["Si", 0.0, 0.0, 0.219], ["Si", 0.1667, 0.3333, 0.219], ["Si", 0.3333, 0.6667, 0.219], ["Si", 0.3333, 0.1667, 0.219], ["Si", 0.5, 0.5, 0.219], ["Si", 0.6667, 0.8333, 0.219], ["Si", 0.5, 1.0, 0.219], ["Si", 0.6667, 0.3333, 0.219], ["Si", 0.8333, 0.6667, 0.219], ["Si", 0.8333, 0.1667, 0.219], ["C", 0.1667, 0.6667, 0.2327], ["C", 0.3333, 0.0, 0.2327], ["C", 0.1667, 0.1667, 0.2327], ["C", 0.3333, 0.5, 0.2327], ["C", 0.5, 0.8333, 0.2327], ["C", 0.5, 0.3333, 0.2327], ["C", 0.6667, 0.6667, 0.2327], ["C", 0.8333, 0.0, 0.2327], ["C", 0.6667, 0.1667, 0.2327], ["C", 0.8333, 0.5, 0.2327], ["C", 0.0, 0.8333, 0.2327], ["C", 0.0, 0.3333, 0.2327], ["H", 0.1667, 0.6667, 0.256], ["H", 0.3333, 0.0, 0.256], ["H", 0.1667, 0.1667, 0.256], ["H", 0.3333, 0.5, 0.256], ["H", 0.5, 0.8333, 0.256], ["H", 0.5, 0.3333, 0.256], ["H", 0.6667, 0.6667, 0.256], ["H", 0.8333, 0.0, 0.256], ["H", 0.6667, 0.1667, 0.256], ["H", 0.8333, 0.5, 0.256], ["H", 0.0, 0.8333, 0.256], ["H", 0.0, 0.3333, 0.256], ["B", 0.1773, 0.6742, 0.9525], ["B", 0.5135, 0.7845, 0.8187], ["N", 0.7852, 0.0088, 0.803], ["O", 0.0878, 0.6972, 0.8144], ["O", 0.8403, 0.3338, 0.9139], ["N", 0.3405, 0.6644, 0.6353], ["O", 0.8174, 0.6328, 0.9084], ["O", 0.6048, 0.675, 0.7329], ["O", 0.2328, 0.2131, 0.813], ["O", 0.7515, 0.7129, 0.6908], ["In", 0.7958, 0.3368, 0.8704], ["In", 0.0086, 0.3425, 0.9393], ["O", 0.2697, 0.7569, 0.8724], ["In", 0.1482, 0.2537, 0.8509], ["In", 0.4315, 0.9905, 0.7309], ["O", 0.0839, 0.9995, 0.6893], ["In", 0.4673, 0.6411, 0.9404], ["N", 0.3109, 0.6726, 0.9635], ["N", 0.4771, 0.9117, 0.6899], ["O", 0.9945, 0.9982, 0.9656], ["O", 0.7045, 0.3978, 0.6825], ["B", 0.2628, 0.6914, 0.8986], ["O", 0.5884, 0.6052, 0.8985], ["O", 0.8189, 0.3818, 0.8144], ["O", 0.8425, 0.7141, 0.8437], ["O", 0.2094, 0.5479, 0.7796], ["O", 0.2638, 0.0333, 0.727], ["In", 0.4865, 0.749, 0.7096], ["O", 0.9812, 0.7122, 0.7394], ["O", 0.3485, 0.1808, 0.6293], ["N", 0.0002, 0.5551, 0.7001], ["In", 0.6503, 0.1438, 0.8075], ["O", 0.8356, 0.8768, 0.7314], ["O", 0.8577, 0.2047, 0.7408], ["In", 0.0446, 0.7177, 0.8587], ["O", 0.3299, 0.6092, 0.9023], ["O", 0.6693, 0.3339, 0.9643], ["B", 0.1472, 0.9749, 0.8944], ["O", 0.4292, 0.5874, 0.6785], ["N", 0.8251, 0.671, 0.6366], ["O", 0.0515, 0.2144, 0.9094], ["O", 0.1439, 0.8077, 0.6319], ["In", 0.4302, 0.5693, 0.8664], ["O", 0.5044, 0.1233, 0.7752], ["O", 0.1599, 0.3178, 0.6307], ["O", 0.1228, 0.9294, 0.8668], ["O", 0.6829, 0.8477, 0.6328], ["In", 0.8303, 0.4948, 0.9405], ["N", 0.6631, 0.8221, 0.9592], ["O", 0.0413, 0.9406, 0.9145], ["B", 0.7365, 0.7537, 0.7179], ["O", 0.0014, 0.5037, 0.8612], ["O", 0.4588, 0.8782, 0.8153], ["O", 0.1689, 0.3227, 0.9635], ["In", 0.6598, 0.9994, 0.659], ["O", 0.4164, 0.3244, 0.6829], ["In", 0.1665, 0.1479, 0.9389], ["In", 0.8194, 0.3896, 0.7207], ["N", 0.6091, 0.1586, 0.8523], ["In", 0.7737, 0.556, 0.8113], ["B", 0.8559, 0.635, 0.7562], ["B", 0.9053, 0.1385, 0.8016], ["O", 0.4916, 0.49, 0.9634], ["O", 0.3214, 0.1408, 0.9644], ["B", 0.2495, 0.0945, 0.8112], ["O", 0.9988, 0.4715, 0.6324], ["O", 0.6405, 0.1722, 0.7226], ["O", 0.0109, 0.2656, 0.8046], ["In", 0.6166, 0.5226, 0.6631], ["In", 0.4913, 0.9343, 0.8652], ["N", 0.9451, 0.0944, 0.8636], ["In", 0.9872, 0.2853, 0.6571], ["In", 0.0589, 0.4871, 0.8162], ["O", 0.6611, 0.4404, 0.8767], ["N", 0.4753, 0.5215, 0.632], ["O", 0.8232, 0.7107, 0.7776], ["In", 0.8021, 0.8873, 0.8471], ["O", 0.1843, 0.7065, 0.9209], ["N", 0.7661, 0.4803, 0.7558], ["In", 0.5103, 0.2065, 0.6621], ["B", 0.1986, 0.9704, 0.6985], ["O", 0.1472, 0.8108, 0.6989], ["O", 0.1761, 0.8102, 0.965], ["In", 0.208, 0.1804, 0.6599], ["B", 0.7135, 0.1113, 0.7366], ["In", 0.4786, 0.2685, 0.8512], ["O", 0.0288, 0.0231, 0.6301], ["N", 0.8595, 0.0676, 0.6784], ["B", 0.6857, 0.5583, 0.8938], ["O", 0.3376, 0.0686, 0.8282], ["N", 0.5664, 0.7846, 0.8481], ["B", 0.4085, 0.59, 0.6476], ["O", 0.8138, 0.9908, 0.9086], ["O", 0.8428, 0.6691, 0.9654], ["In", 0.9719, 0.107, 0.7173], ["O", 0.8441, 0.1744, 0.9646], ["O", 0.2853, 0.0766, 0.905], ["N", 0.3609, 0.348, 0.7557], ["O", 0.3122, 0.0277, 0.6761], ["In", 0.3325, 0.4146, 0.713], ["O", 0.5218, 0.703, 0.7961], ["O", 0.1359, 0.2975, 0.6907], ["O", 0.4975, 0.0107, 0.6323], ["In", 0.3055, 0.8267, 0.6588], ["In", 0.6723, 0.0127, 0.9388], ["In", 0.8812, 0.8792, 0.6594], ["B", 0.9342, 0.0971, 0.8943], ["In", 0.7128, 0.8396, 0.7699], ["O", 0.3018, 0.7852, 0.7572], ["In", 0.8433, 0.8241, 0.9365], ["O", 0.8102, 0.171, 0.6292], ["O", 0.3075, 0.5936, 0.7322], ["In", 0.9214, 0.5724, 0.6595], ["In", 0.2719, 0.8668, 0.7965], ["In", 0.5481, 0.3385, 0.766], ["In", 0.3532, 0.9818, 0.937], ["B", 0.0403, 0.6903, 0.7139], ["O", 0.3514, 0.3426, 0.8702], ["O", 0.1791, 0.9966, 0.7889], ["N", 0.0331, 0.5322, 0.9614], ["O", 0.6321, 0.9686, 0.7457], ["B", 0.2689, 0.6406, 0.7565], ["O", 0.2519, 0.4742, 0.8335], ["O", 0.4997, 0.9495, 0.9093], ["N", 0.5117, 0.0086, 0.9655], ["In", 0.3521, 0.4581, 0.7938], ["O", 0.6552, 0.3406, 0.6302], ["O", 0.5437, 0.415, 0.8117], ["In", 0.1706, 0.1254, 0.7549]]}, "definitions": "The barrier for holes is the channel's valence edge less the insulator's, and that for electrons is the insulator's conduction edge less the channel's. By our own rule, the glass's valence edge passes over one filled level for every 20 anions, which in oxides usually puts it 0.2 to 0.7 eV under the highest, and with nitrogen can put it further. Its conduction edge passes over up to as many empty levels that are spread over fewer than ten atoms.", "notes_on_the_results": {"known_limit": "Against 12 measured cases on GaN and SiC, ten of this method's conduction edges were within about 0.8 eV, as often high as low. MgO's was about 3 eV too low, and that of an oxide of Al and Ti 1.5 eV too high. So a change in the barrier for electrons between insulators was no better than predicting none. "}, "run_times": ["r²SCAN and HSE06 on the channel's crystal (8 atoms): 8 s on 16 vCPUs (Intel Xeon).", "melt, quench and vibrations of the glass with PET-MAD, 6 runs (125 atoms): 2,377 to 2,648 s each on 4 vCPUs (AMD EPYC).", "r²SCAN relaxation of the glass in the DFT code, 6 runs (125 atoms): 367 to 990 s each on 16 vCPUs (AMD EPYC, Intel Xeon).", "levels of the glass in the DFT code, once with HSE06 and twice with dielectric-dependent PBE0, 5 runs (125 atoms): 336 to 1,055 s each on 16 vCPUs (AMD EPYC, Intel Xeon).", "melt and quench of the insulator on the channel with PET-MAD, 10 runs (297 atoms): 1,058 to 1,711 s each on 16 vCPUs (AMD EPYC, Intel Xeon).", "r²SCAN relaxation of the stack in the DFT code, 10 runs (393 atoms): 274 to 633 s each on 16 vCPUs (AMD EPYC, Intel Xeon)."]}